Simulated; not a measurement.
{"material": "amorphous Ti₀.₉Sc₀.₁O₁.₉₅ on GaAs", "family": "amorphous insulators on silicon, germanium and other cubic channels", "design": {"channel": "GaAs", "host": "Ti", "guest": "Sc", "share": 0.1, "nitrogen": 0}, "what": "one periodic stack of amorphous Ti₀.₉Sc₀.₁O₁.₉₅ and GaAs(001), with two interfaces", "formula": "Ga48Sc4Ti40As40O98", "method": "A stack is periodic, with two abrupt interfaces on GaAs(001), and has no native oxide, interlayer, hydrogen or fixed charge. Both of the channel's faces end in Ga. The insulator has just enough extra anions to take the electrons of the faces' cut bonds. The insulator was melted and quenched between the faces by the learned potential PET-MAD, with every mass set to 25 u, under restraints that keep the channel whole, its back bonds free of anions, the anions apart and the film unpolarised. Then r²SCAN relaxed it for up to about eight steps at one k-point, with the channel's inner planes held, and lined up the two sides by the potentials at their atoms. The insulator's edges are medians over 6 cells of the glass alone, which PET-MAD quenched and r²SCAN relaxed. They are from PBE0 with 1/ε∞ of exact exchange, in one snapshot of PET-MAD's zero-point and 300 K vibrations. The channel's edges are HSE06's at r²SCAN's lattice, with the valence edge raised as spin–orbit coupling raises r²SCAN's. The code is our DFT code, but for the channel's lattice and spin–orbit shift and the glass's ε∞, which are VASP's.", "check_against_measurements": {"summary": "This method failed its check, against internal photoemission from one group on 12 channels and photoemission from seven groups on silicon. Between channels, a change in the insulator's conduction edge over the channel's valence edge was 0.68 eV off (root mean square), where 0.5 was allowed and predicting no change gives 0.70. A change of insulator was 0.69 eV off for electrons, against 0.64, and 0.87 for holes, against 0.92. Without silica, both were about twice as far off as predicting no change. Against internal photoemission, the conduction edges of insulators other than silica lay 0.5 eV too low on silicon, on average, and 0.5 eV too high on germanium. Barriers for holes were 0.7 eV too high on average, and Al₂O₃'s and HfO₂'s on silicon 0.9 to 2.3 eV too high. Nine of the alloy channels weren't compared, SiGe among them. The channel's gap, which the barrier for electrons subtracts, is unchecked, as are the density, the permittivity and the bonds.", "properties": {}}, "caveats": ["The potential feels no long-range field, and it sets where the ions near the interface end up, and so the interface's dipole. Melting eight pairs again in r²SCAN moved their mean barriers by up to 0.7 eV, and the standard errors leave that out.", "A stack has a gap if r²SCAN gives it over 0.3 eV at its one k-point. The others are averaged in, and the mean is unsound if they are the majority.", "By our own rule, a cell is partly crystallised if its cations' strongest Bragg peak is over half a perfect crystal's. Glassy ones have 0.15 to 0.4 of it, and some lie between.", "The hybrid's gaps of these glasses can miss those of real films by about 2 eV either way. Silica's is 9.9 eV against a measured 8.9 (Afanas'ev and Stesmans, 2000)."], "this_stack": {"electron_barrier_ev": 0.491, "hole_barrier_ev": 3.049, "r2scan_gap_at_one_k_point_ev": 1.084}, "mean_of_all_stacks": {"electron_barrier_ev": 0.654, "hole_barrier_ev": 2.881, "percent_with_a_gap": 100.0}, "partly_crystallised": false, "strongest_bragg_peak_of_the_cations": 0.231, "mean_atom_of_the_channel_faces": {"bonds_to_insulator_anions": 2.0, "bonds_to_insulator_cations": 0.125, "bonds_along_the_face": 0.0, "share_with_under_four_bonds": 0.062}, "largest_force_left_ev_angstrom": 0.065, "quench_ps": 14.1, "structure_from_learned_potential": {"lattice_angstrom": [[11.336, 0.0, 0.0], [0.0, 11.336, 0.0], [0.0, 0.0, 30.967]], "sites_fractional": [["Ga", 0.9841, 0.9616, 0.4591], ["Ga", 0.2626, 0.281, 0.4603], ["Ga", 0.984, 0.4855, 0.4604], ["Ga", 0.2721, 0.7783, 0.4596], ["Ga", 0.4865, 0.9871, 0.454], ["Ga", 0.7835, 0.2906, 0.4506], ["Ga", 0.4615, 0.4965, 0.4639], ["Ga", 0.7654, 0.7616, 0.4498], ["As", 0.1232, 0.3804, 0.4129], ["As", 0.3704, 0.1321, 0.4145], ["As", 0.13, 0.8762, 0.4118], ["As", 0.3741, 0.6334, 0.4128], ["As", 0.6177, 0.3875, 0.417], ["As", 0.8838, 0.1264, 0.4161], ["As", 0.6217, 0.8756, 0.4094], ["As", 0.8806, 0.6204, 0.4106], ["Ga", 0.0022, 0.2515, 0.3669], ["Ga", 0.2519, 0.0049, 0.3667], ["Ga", 0.0048, 0.7491, 0.3662], ["Ga", 0.2491, 0.5053, 0.367], ["Ga", 0.5018, 0.2514, 0.3683], ["Ga", 0.7518, 0.0059, 0.3676], ["Ga", 0.4997, 0.7499, 0.3651], ["Ga", 0.7489, 0.4998, 0.3666], ["As", 0.125, 0.125, 0.3203], ["As", 0.375, 0.375, 0.3203], ["As", 0.125, 0.625, 0.3203], ["As", 0.375, 0.875, 0.3203], ["As", 0.625, 0.125, 0.3203], ["As", 0.875, 0.375, 0.3203], ["As", 0.625, 0.625, 0.3203], ["As", 0.875, 0.875, 0.3203], ["Ga", 0.0, 0.0, 0.2746], ["Ga", 0.25, 0.25, 0.2746], ["Ga", 0.0, 0.5, 0.2746], ["Ga", 0.25, 0.75, 0.2746], ["Ga", 0.5, 0.0, 0.2746], ["Ga", 0.75, 0.25, 0.2746], ["Ga", 0.5, 0.5, 0.2746], ["Ga", 0.75, 0.75, 0.2746], ["As", 0.125, 0.375, 0.2288], ["As", 0.375, 0.125, 0.2288], ["As", 0.125, 0.875, 0.2288], ["As", 0.375, 0.625, 0.2288], ["As", 0.625, 0.375, 0.2288], ["As", 0.875, 0.125, 0.2288], ["As", 0.625, 0.875, 0.2288], ["As", 0.875, 0.625, 0.2288], ["Ga", 0.0, 0.25, 0.183], ["Ga", 0.25, 0.0, 0.183], ["Ga", 0.0, 0.75, 0.183], ["Ga", 0.25, 0.5, 0.183], ["Ga", 0.5, 0.25, 0.183], ["Ga", 0.75, 0.0, 0.183], ["Ga", 0.5, 0.75, 0.183], ["Ga", 0.75, 0.5, 0.183], ["As", 0.125, 0.125, 0.1373], ["As", 0.375, 0.375, 0.1373], ["As", 0.125, 0.625, 0.1373], ["As", 0.375, 0.875, 0.1373], ["As", 0.625, 0.125, 0.1373], ["As", 0.875, 0.375, 0.1373], ["As", 0.625, 0.625, 0.1373], ["As", 0.875, 0.875, 0.1373], ["Ga", 0.9973, 0.9994, 0.0909], ["Ga", 0.2468, 0.2578, 0.0893], ["Ga", 0.0024, 0.4959, 0.0932], ["Ga", 0.2469, 0.7575, 0.0899], ["Ga", 0.4988, 0.9998, 0.0922], ["Ga", 0.7462, 0.2564, 0.0897], ["Ga", 0.4917, 0.5024, 0.0887], ["Ga", 0.7497, 0.7519, 0.0915], ["As", 0.1198, 0.387, 0.0419], ["As", 0.3762, 0.1265, 0.0471], ["As", 0.1222, 0.8859, 0.0405], ["As", 0.375, 0.6414, 0.0445], ["As", 0.6174, 0.3747, 0.039], ["As", 0.8717, 0.1266, 0.0464], ["As", 0.6198, 0.8741, 0.0469], ["As", 0.88, 0.6206, 0.0496], ["Ga", 0.0221, 0.2265, 0.9998], ["Ga", 0.2409, 0.034, 0.9957], ["Ga", 0.0114, 0.7284, 0.0017], ["Ga", 0.2269, 0.5456, 0.9978], ["Ga", 0.5145, 0.2116, 0.9949], ["Ga", 0.7242, 0.0152, 0.0014], ["Ga", 0.5302, 0.7412, 0.99], ["Ga", 0.7408, 0.5235, 0.0013], ["O", 0.4713, 0.094, 0.6952], ["O", 0.4046, 0.8497, 0.7358], ["O", 0.8527, 0.1942, 0.6633], ["O", 0.6976, 0.0987, 0.6054], ["O", 0.5901, 0.2324, 0.6536], ["O", 0.5876, 0.3882, 0.7218], ["Ti", 0.4318, 0.123, 0.7974], ["Ti", 0.0199, 0.8049, 0.732], ["Ti", 0.4792, 0.5279, 0.7094], ["O", 0.5123, 0.1756, 0.8488], ["O", 0.0713, 0.9812, 0.9276], ["O", 0.5358, 0.5919, 0.6651], ["O", 0.0875, 0.3491, 0.9025], ["Ti", 0.1016, 0.9658, 0.6644], ["O", 0.4459, 0.2393, 0.7596], ["O", 0.2887, 0.453, 0.9538], ["O", 0.047, 0.969, 0.5135], ["Ti", 0.643, 0.8983, 0.8131], ["O", 0.4215, 0.6318, 0.8732], ["Sc", 0.7494, 0.7712, 0.936], ["O", 0.0903, 0.0128, 0.8402], ["O", 0.7581, 0.2301, 0.8149], ["Ti", 0.5866, 0.6352, 0.8481], ["O", 0.6075, 0.6567, 0.5873], ["O", 0.2463, 0.1422, 0.8874], ["Ti", 0.9769, 0.2137, 0.7026], ["O", 0.0407, 0.1335, 0.5746], ["O", 0.8427, 0.3115, 0.7405], ["Ti", 0.5694, 0.0597, 0.6431], ["O", 0.3372, 0.6105, 0.7259], ["O", 0.5431, 0.6169, 0.7595], ["O", 0.7042, 0.7268, 0.8154], ["O", 0.3114, 0.7277, 0.6536], ["O", 0.6047, 0.4836, 0.8441], ["O", 0.1836, 0.5202, 0.6557], ["O", 0.65, 0.8275, 0.7392], ["Ti", 0.9572, 0.7598, 0.6174], ["O", 0.2786, 0.7375, 0.8051], ["Ti", 0.4064, 0.7218, 0.7681], ["O", 0.6008, 0.087, 0.9711], ["O", 0.7878, 0.7726, 0.6476], ["O", 0.7135, 0.6831, 0.4979], ["Ti", 0.319, 0.4296, 0.6183], ["O", 0.9278, 0.5981, 0.6485], ["Ti", 0.7104, 0.4562, 0.8993], ["O", 0.0436, 0.5919, 0.8778], ["Ti", 0.663, 0.0199, 0.5517], ["O", 0.3735, 0.3762, 0.4817], ["O", 0.2463, 0.9618, 0.6387], ["O", 0.6247, 0.9806, 0.8645], ["Ti", 0.0246, 0.4741, 0.6456], ["O", 0.5385, 0.038, 0.509], ["O", 0.7881, 0.9514, 0.8054], ["O", 0.4945, 0.7795, 0.8201], ["O", 0.8663, 0.3858, 0.488], ["O", 0.3647, 0.3752, 0.8812], ["Ti", 0.4838, 0.2641, 0.7014], ["O", 0.7879, 0.4648, 0.9486], ["O", 0.0809, 0.7777, 0.6697], ["Ti", 0.8467, 0.3659, 0.7989], ["Ti", 0.4572, 0.6044, 0.5688], ["O", 0.0022, 0.3799, 0.8109], ["Ti", 0.924, 0.0455, 0.9284], ["O", 0.4334, 0.2215, 0.9407], ["O", 0.807, 0.5631, 0.5726], ["O", 0.1262, 0.6505, 0.9686], ["Ti", 0.7262, 0.6646, 0.7591], ["O", 0.8407, 0.4259, 0.8625], ["O", 0.8581, 0.7484, 0.739], ["Ti", 0.0512, 0.7255, 0.9068], ["Ti", 0.187, 0.1821, 0.5597], ["O", 0.7285, 0.5873, 0.7046], ["Ti", 0.7477, 0.2543, 0.6276], ["Ti", 0.7835, 0.8651, 0.6955], ["Ti", 0.4066, 0.9567, 0.5424], ["O", 0.1736, 0.24, 0.5074], ["O", 0.6824, 0.672, 0.9842], ["O", 0.9288, 0.1852, 0.9528], ["Sc", 0.7182, 0.5938, 0.6385], ["O", 0.2039, 0.701, 0.5045], ["O", 0.0034, 0.9239, 0.6143], ["Ti", 0.7339, 0.7213, 0.5518], ["O", 0.035, 0.1422, 0.756], ["Ti", 0.0067, 0.4361, 0.867], ["Ti", 0.7447, 0.4259, 0.7153], ["Ti", 0.1475, 0.6086, 0.5447], ["Ti", 0.4107, 0.5238, 0.9215], ["Ti", 0.3379, 0.7726, 0.8567], ["O", 0.4633, 0.4585, 0.5967], ["O", 0.2806, 0.5543, 0.5758], ["O", 0.1699, 0.1778, 0.978], ["O", 0.2863, 0.0527, 0.5493], ["Ti", 0.365, 0.8581, 0.6299], ["O", 0.8542, 0.8791, 0.4687], ["O", 0.6781, 0.9936, 0.6853], ["O", 0.4928, 0.0224, 0.591], ["O", 0.0744, 0.6869, 0.5867], ["O", 0.439, 0.6399, 0.9568], ["O", 0.144, 0.9351, 0.7248], ["Ti", 0.705, 0.1473, 0.8584], ["O", 0.7947, 0.3167, 0.575], ["O", 0.5704, 0.844, 0.9422], ["Sc", 0.2395, 0.2851, 0.9255], ["O", 0.7535, 0.4118, 0.6553], ["O", 0.4999, 0.8968, 0.6601], ["O", 0.0771, 0.1218, 0.6713], ["O", 0.3176, 0.9787, 0.9473], ["O", 0.2828, 0.0733, 0.7892], ["O", 0.0267, 0.5217, 0.5164], ["O", 0.8565, 0.0696, 0.8739], ["O", 0.1094, 0.6736, 0.7383], ["O", 0.5426, 0.0083, 0.779], ["O", 0.941, 0.8208, 0.8725], ["O", 0.8099, 0.949, 0.9552], ["O", 0.8151, 0.0464, 0.537], ["Ti", 0.2115, 0.9955, 0.8929], ["O", 0.4812, 0.5816, 0.5146], ["O", 0.0078, 0.4177, 0.5917], ["Ti", 0.2011, 0.6573, 0.6887], ["O", 0.3677, 0.931, 0.8701], ["O", 0.3777, 0.8883, 0.4841], ["Ti", 0.5333, 0.9382, 0.7197], ["O", 0.8766, 0.798, 0.5667], ["O", 0.2576, 0.299, 0.5968], ["O", 0.0113, 0.8883, 0.7844], ["O", 0.3892, 0.8103, 0.5724], ["O", 0.9267, 0.9287, 0.6968], ["O", 0.3897, 0.3839, 0.6791], ["Ti", 0.8848, 0.4357, 0.5527], ["Sc", 0.4884, 0.9834, 0.921], ["O", 0.7788, 0.5045, 0.7752], ["O", 0.1949, 0.7908, 0.8894], ["O", 0.6756, 0.2704, 0.8948], ["Ti", 0.9384, 0.94, 0.8355], ["O", 0.5488, 0.4352, 0.9252], ["O", 0.0179, 0.3615, 0.6874], ["Ti", 0.9599, 0.998, 0.5591], ["Ti", 0.4949, 0.2938, 0.8928], ["Ti", 0.1265, 0.0275, 0.7767], ["O", 0.6541, 0.8678, 0.5558], ["O", 0.9263, 0.7401, 0.9497], ["O", 0.6872, 0.6358, 0.8954]]}, "structure_after_r2scan": {"lattice_angstrom": [[11.336, 0.0, 0.0], [0.0, 11.336, 0.0], [0.0, 0.0, 30.967]], "sites_fractional": [["Ga", 0.9859, 0.9585, 0.46], ["Ga", 0.2714, 0.2753, 0.4588], ["Ga", 0.9879, 0.4795, 0.4599], ["Ga", 0.2763, 0.7731, 0.4587], ["Ga", 0.4944, 0.9812, 0.4535], ["Ga", 0.7849, 0.285, 0.4502], ["Ga", 0.4685, 0.4915, 0.4625], ["Ga", 0.7717, 0.7575, 0.4499], ["As", 0.127, 0.3752, 0.413], ["As", 0.3768, 0.1267, 0.4145], ["As", 0.1324, 0.8744, 0.4123], ["As", 0.3765, 0.629, 0.4124], ["As", 0.6219, 0.3851, 0.4164], ["As", 0.8853, 0.1221, 0.4162], ["As", 0.6272, 0.8699, 0.4091], ["As", 0.8862, 0.6171, 0.4105], ["Ga", 0.0022, 0.2504, 0.3667], ["Ga", 0.2524, 0.0038, 0.3667], ["Ga", 0.0063, 0.7499, 0.3661], ["Ga", 0.2491, 0.5036, 0.3668], ["Ga", 0.5029, 0.2507, 0.3679], ["Ga", 0.7522, 0.0045, 0.3671], ["Ga", 0.4994, 0.7485, 0.3649], ["Ga", 0.7509, 0.5008, 0.3663], ["As", 0.125, 0.125, 0.3203], ["As", 0.375, 0.375, 0.3203], ["As", 0.125, 0.625, 0.3203], ["As", 0.375, 0.875, 0.3203], ["As", 0.625, 0.125, 0.3203], ["As", 0.875, 0.375, 0.3203], ["As", 0.625, 0.625, 0.3203], ["As", 0.875, 0.875, 0.3203], ["Ga", 0.0, 0.0, 0.2746], ["Ga", 0.25, 0.25, 0.2746], ["Ga", 0.0, 0.5, 0.2746], ["Ga", 0.25, 0.75, 0.2746], ["Ga", 0.5, 0.0, 0.2746], ["Ga", 0.75, 0.25, 0.2746], ["Ga", 0.5, 0.5, 0.2746], ["Ga", 0.75, 0.75, 0.2746], ["As", 0.125, 0.375, 0.2288], ["As", 0.375, 0.125, 0.2288], ["As", 0.125, 0.875, 0.2288], ["As", 0.375, 0.625, 0.2288], ["As", 0.625, 0.375, 0.2288], ["As", 0.875, 0.125, 0.2288], ["As", 0.625, 0.875, 0.2288], ["As", 0.875, 0.625, 0.2288], ["Ga", 0.0, 0.25, 0.183], ["Ga", 0.25, 0.0, 0.183], ["Ga", 0.0, 0.75, 0.183], ["Ga", 0.25, 0.5, 0.183], ["Ga", 0.5, 0.25, 0.183], ["Ga", 0.75, 0.0, 0.183], ["Ga", 0.5, 0.75, 0.183], ["Ga", 0.75, 0.5, 0.183], ["As", 0.125, 0.125, 0.1373], ["As", 0.375, 0.375, 0.1373], ["As", 0.125, 0.625, 0.1373], ["As", 0.375, 0.875, 0.1373], ["As", 0.625, 0.125, 0.1373], ["As", 0.875, 0.375, 0.1373], ["As", 0.625, 0.625, 0.1373], ["As", 0.875, 0.875, 0.1373], ["Ga", 0.9971, 0.9989, 0.0908], ["Ga", 0.2476, 0.2562, 0.0894], ["Ga", 0.0037, 0.4946, 0.0931], ["Ga", 0.2471, 0.7563, 0.0899], ["Ga", 0.5005, 0.998, 0.0924], ["Ga", 0.7466, 0.2547, 0.0899], ["Ga", 0.493, 0.5003, 0.0886], ["Ga", 0.7499, 0.7511, 0.092], ["As", 0.119, 0.3818, 0.0413], ["As", 0.3752, 0.1221, 0.0472], ["As", 0.1209, 0.8817, 0.0403], ["As", 0.3723, 0.6361, 0.0439], ["As", 0.6152, 0.3682, 0.039], ["As", 0.8699, 0.1238, 0.0459], ["As", 0.6188, 0.8694, 0.0471], ["As", 0.8791, 0.6184, 0.0501], ["Ga", 0.0226, 0.219, 0.9993], ["Ga", 0.2411, 0.0262, 0.9963], ["Ga", 0.0098, 0.7237, 0.0018], ["Ga", 0.2255, 0.5365, 0.9972], ["Ga", 0.5136, 0.2022, 0.9946], ["Ga", 0.7248, 0.0082, 0.0018], ["Ga", 0.5264, 0.7311, 0.9917], ["Ga", 0.7411, 0.5156, 0.0031], ["O", 0.4819, 0.0789, 0.6944], ["O", 0.4156, 0.834, 0.7353], ["O", 0.8598, 0.1772, 0.6642], ["O", 0.7038, 0.0842, 0.6043], ["O", 0.6, 0.217, 0.6529], ["O", 0.5975, 0.3725, 0.7214], ["Ti", 0.4389, 0.11, 0.7962], ["Ti", 0.0302, 0.7896, 0.7318], ["Ti", 0.4903, 0.5138, 0.7093], ["O", 0.5135, 0.1622, 0.8477], ["O", 0.0752, 0.9652, 0.9283], ["O", 0.5464, 0.5781, 0.665], ["O", 0.0866, 0.3352, 0.9042], ["Ti", 0.1111, 0.9491, 0.6637], ["O", 0.4504, 0.2259, 0.7579], ["O", 0.2881, 0.4436, 0.9532], ["O", 0.0591, 0.9653, 0.5134], ["Ti", 0.6487, 0.8839, 0.8131], ["O", 0.4241, 0.6188, 0.8728], ["Sc", 0.7458, 0.7608, 0.9387], ["O", 0.0979, 0.9969, 0.8397], ["O", 0.7652, 0.2144, 0.815], ["Ti", 0.5914, 0.6225, 0.8489], ["O", 0.6149, 0.6455, 0.587], ["O", 0.2468, 0.1293, 0.8878], ["Ti", 0.9863, 0.1988, 0.7022], ["O", 0.0605, 0.1308, 0.5766], ["O", 0.8545, 0.2997, 0.7408], ["Ti", 0.578, 0.0426, 0.6427], ["O", 0.3476, 0.5954, 0.7251], ["O", 0.5531, 0.603, 0.7586], ["O", 0.7106, 0.7107, 0.8153], ["O", 0.3252, 0.712, 0.652], ["O", 0.6085, 0.4716, 0.8444], ["O", 0.1952, 0.5067, 0.6545], ["O", 0.6602, 0.8129, 0.7388], ["Ti", 0.9681, 0.7428, 0.6164], ["O", 0.2858, 0.7251, 0.8041], ["Ti", 0.4142, 0.7072, 0.7681], ["O", 0.5993, 0.0768, 0.9713], ["O", 0.7957, 0.7559, 0.648], ["O", 0.7189, 0.671, 0.4963], ["Ti", 0.3324, 0.4198, 0.6165], ["O", 0.9386, 0.583, 0.6466], ["Ti", 0.7119, 0.4447, 0.9008], ["O", 0.0434, 0.5779, 0.8798], ["Ti", 0.6814, 0.0075, 0.5501], ["O", 0.3782, 0.3738, 0.481], ["O", 0.256, 0.944, 0.6377], ["O", 0.6304, 0.9673, 0.8641], ["Ti", 0.0368, 0.4599, 0.6439], ["O", 0.5502, 0.0249, 0.5095], ["O", 0.7952, 0.9334, 0.8053], ["O", 0.5018, 0.7664, 0.8198], ["O", 0.8707, 0.3781, 0.4875], ["O", 0.3667, 0.3619, 0.8811], ["Ti", 0.493, 0.2501, 0.7002], ["O", 0.7872, 0.455, 0.9502], ["O", 0.0933, 0.764, 0.6693], ["Ti", 0.8512, 0.3511, 0.7997], ["Ti", 0.4618, 0.6016, 0.5672], ["O", 0.0052, 0.3681, 0.8126], ["Ti", 0.9273, 0.029, 0.9288], ["O", 0.4328, 0.2073, 0.94], ["O", 0.8087, 0.54, 0.5717], ["O", 0.1257, 0.6454, 0.9683], ["Ti", 0.7357, 0.6489, 0.7596], ["O", 0.8415, 0.41, 0.8639], ["O", 0.8684, 0.7316, 0.739], ["Ti", 0.0553, 0.7112, 0.9089], ["Ti", 0.2068, 0.1716, 0.5581], ["O", 0.7405, 0.5709, 0.7043], ["Ti", 0.7574, 0.2386, 0.6274], ["Ti", 0.7929, 0.8482, 0.6953], ["Ti", 0.4196, 0.9414, 0.5413], ["O", 0.1866, 0.2285, 0.5065], ["O", 0.68, 0.6622, 0.9857], ["O", 0.9324, 0.169, 0.9522], ["Sc", 0.7247, 0.5785, 0.6382], ["O", 0.2097, 0.694, 0.504], ["O", 0.0119, 0.91, 0.6125], ["Ti", 0.7401, 0.7018, 0.5508], ["O", 0.0449, 0.128, 0.7557], ["Ti", 0.0065, 0.4226, 0.8688], ["Ti", 0.7551, 0.4106, 0.7148], ["Ti", 0.1558, 0.5978, 0.5434], ["Ti", 0.4129, 0.5096, 0.9212], ["Ti", 0.3411, 0.7595, 0.8568], ["O", 0.4745, 0.4535, 0.5958], ["O", 0.2897, 0.5414, 0.5738], ["O", 0.1712, 0.1699, 0.9781], ["O", 0.2988, 0.0375, 0.5481], ["Ti", 0.3774, 0.8437, 0.6286], ["O", 0.8573, 0.8751, 0.4711], ["O", 0.6881, 0.9775, 0.6845], ["O", 0.4966, 0.0016, 0.5921], ["O", 0.0908, 0.6751, 0.5874], ["O", 0.4468, 0.6231, 0.9562], ["O", 0.1529, 0.9201, 0.7243], ["Ti", 0.7115, 0.1316, 0.859], ["O", 0.8088, 0.2964, 0.575], ["O", 0.5685, 0.8335, 0.9432], ["Sc", 0.2412, 0.2727, 0.926], ["O", 0.7617, 0.3964, 0.6547], ["O", 0.5099, 0.8808, 0.6603], ["O", 0.0851, 0.105, 0.6711], ["O", 0.3193, 0.9688, 0.9482], ["O", 0.2916, 0.0553, 0.7889], ["O", 0.0332, 0.5135, 0.5159], ["O", 0.8626, 0.0538, 0.8738], ["O", 0.1202, 0.6574, 0.7369], ["O", 0.5517, 0.9957, 0.7782], ["O", 0.9501, 0.8081, 0.8721], ["O", 0.8093, 0.938, 0.9561], ["O", 0.8335, 0.0398, 0.538], ["Ti", 0.216, 0.9818, 0.8938], ["O", 0.488, 0.5781, 0.5134], ["O", 0.02, 0.4059, 0.5901], ["Ti", 0.213, 0.6434, 0.6878], ["O", 0.3706, 0.9172, 0.8708], ["O", 0.3876, 0.8787, 0.483], ["Ti", 0.5443, 0.9238, 0.7196], ["O", 0.8857, 0.7637, 0.5671], ["O", 0.2788, 0.2852, 0.5949], ["O", 0.0199, 0.8743, 0.7836], ["O", 0.4027, 0.7908, 0.5709], ["O", 0.937, 0.9107, 0.6958], ["O", 0.4015, 0.3707, 0.6776], ["Ti", 0.8929, 0.4191, 0.5517], ["Sc", 0.4895, 0.9744, 0.9228], ["O", 0.7835, 0.4896, 0.776], ["O", 0.1997, 0.7732, 0.8893], ["O", 0.678, 0.2527, 0.8948], ["Ti", 0.9457, 0.9254, 0.8353], ["O", 0.5516, 0.4182, 0.9251], ["O", 0.0275, 0.3456, 0.6853], ["Ti", 0.9801, 0.9995, 0.5602], ["Ti", 0.496, 0.2792, 0.8923], ["Ti", 0.1345, 0.012, 0.7766], ["O", 0.6729, 0.8564, 0.5556], ["O", 0.9248, 0.7307, 0.9495], ["O", 0.6892, 0.6235, 0.8967]]}, "definitions": "The barrier for holes is the channel's valence edge less the insulator's, and that for electrons is the insulator's conduction edge less the channel's. By our own rule, the glass's valence edge passes over one filled level for every 20 anions, which in oxides usually puts it 0.2 to 0.7 eV under the highest, and with nitrogen can put it further. Its conduction edge passes over up to as many empty levels that are spread over fewer than ten atoms.", "run_times": ["r²SCAN and HSE06 on the channel's crystal in our DFT code (8 atoms): 46 s on 16 vCPUs (Intel Xeon).", "melt, quench and vibrations of the glass with PET-MAD, 6 runs (106 atoms): 1,578 to 1,669 s each on 4 vCPUs (AMD EPYC).", "r²SCAN relaxation of the glass in our DFT code, 6 runs (106 atoms): 140 to 824 s each on 16 vCPUs (AMD EPYC, Intel Xeon).", "levels of the glass in our DFT code, once with HSE06 and twice with dielectric-dependent PBE0, 6 runs (106 atoms): 296 to 1,146 s each on 16 vCPUs (AMD EPYC, Intel Xeon).", "melt and quench of the insulator on the channel with PET-MAD, 10 runs (230 atoms): 1,142 to 4,284 s each on 16 vCPUs (AMD EPYC).", "r²SCAN relaxation of the stack in our DFT code, 10 runs (230 atoms): 232 to 884 s each on 16 vCPUs (AMD EPYC, Intel Xeon)."]}